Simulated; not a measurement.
{"series": "Knocking Zn, kicked with one shared ligand, off a rearranged form of amorphous InGaZnO₄ with OH, along the normal, after a modification (8 in the cell, or 6.9 per nm²)", "what_changes": "the modifier, and with it the site", "about": "These values are gathered from the members' own records, and the series may have further members that aren't given here. A pair of members is compared in the methods that have both. The methods disagree on it if two put it in opposite orders, each by more than any stated margin, and it's otherwise too close to tell if one is within that margin. Signs are counted likewise. A percentage is null where the mean size is within the margin. Agreement between methods doesn't show that they're right.", "quantities": [{"quantity": "the least kick that takes it off, in eV", "methods_and_checks": ["Molecular dynamics in r²SCAN in VASP, on few k-points, with each threshold found to within 3%. Where surfaces are compared, each has one site, chosen for its few bonds to the host, and beside a foreign atom if any is. It needn't be the easiest site. A group's atoms all get the same velocity, and the threshold for a recoil of just one of them could be quite different. A sample was searched again in other functionals. Three thresholds in r²SCAN were checked against electron-beam damage. A threshold's largest part is the energy to free an atom, which was checked by 24 elements' cohesive energies, without zero-point or spin–orbit terms. In r²SCAN those are a mean of 0.36 eV (6%) off, and the differences between elements 0.51 eV (25%), of which 94% have the right sign. The three thresholds meet the marks that were set beforehand, and those differences miss theirs, of 20%. Neither check has a surface of this sort, so it's unchecked."], "members": [{"member": "OH replaced by Br: ZnBr from atom 69, with 5 bonds to Br, In, O and Zn", "note": "ZnBr₂ leaves. Its own record lists doubts.", "r²SCAN": 4.53}, {"member": "OH replaced by Cl: ZnCl from atom 78, with 6 bonds to Cl, O and Zn", "note": "It probably has to squeeze past another atom. After a weaker kick it comes back while moving fast sideways, and might then bounce off.", "r²SCAN": 12.7}]}, {"quantity": "the frozen removal energy, in eV", "methods_and_checks": ["In VASP, on few k-points. The energy to take the kicked atoms far away with every atom frozen, theirs and the slab's, as single points on the r²SCAN structure. The slab and the free atoms are each neutral, and each the lowest that a few starting spins led to. The other methods start from r²SCAN's electronic states, and only rVV10 has long-range dispersion. Nothing relaxes, so it's more than a desorption energy. It can't be measured."], "members": [{"member": "OH replaced by Br: ZnBr from atom 69, with 5 bonds to Br, In, O and Zn", "note": "Its own record lists doubts.", "r²SCAN": 6.37, "r²SCAN+rVV10": 6.77, "PBEsol": 6.11, "RPBE": 4.5, "HSE06": 6.25}, {"member": "OH replaced by Cl: ZnCl from atom 78, with 6 bonds to Cl, O and Zn", "r²SCAN": 8.72, "r²SCAN+rVV10": 9.11, "PBEsol": 8.39, "RPBE": 6.42, "HSE06": 8.5}], "agreement": {"margin": 0.1, "all methods": {"on_each_member's_sign": {"agree": 2, "disagree": 0}, "on_each_pair's_order": {"agree": 1, "disagree": 0}}, "r²SCAN+rVV10 against r²SCAN": {"on_each_member's_sign": {"agree": 2, "disagree": 0}, "on_each_pair's_order": {"agree": 1, "disagree": 0}, "mean_difference": 0.395, "mean_absolute_difference_as_percent_of_the_mean_size": 5.2, "mean_absolute_difference_in_changes_between_members_as_percent_of_their_mean_size": 0.4}, "PBEsol against r²SCAN": {"on_each_member's_sign": {"agree": 2, "disagree": 0}, "on_each_pair's_order": {"agree": 1, "disagree": 0}, "mean_difference": -0.295, "mean_absolute_difference_as_percent_of_the_mean_size": 3.9, "mean_absolute_difference_in_changes_between_members_as_percent_of_their_mean_size": 3.0}, "RPBE against r²SCAN": {"on_each_member's_sign": {"agree": 2, "disagree": 0}, "on_each_pair's_order": {"agree": 1, "disagree": 0}, "mean_difference": -2.09, "mean_absolute_difference_as_percent_of_the_mean_size": 27.6, "mean_absolute_difference_in_changes_between_members_as_percent_of_their_mean_size": 18.3}, "HSE06 against r²SCAN": {"on_each_member's_sign": {"agree": 2, "disagree": 0}, "on_each_pair's_order": {"agree": 1, "disagree": 0}, "mean_difference": -0.17, "mean_absolute_difference_as_percent_of_the_mean_size": 2.3, "mean_absolute_difference_in_changes_between_members_as_percent_of_their_mean_size": 4.3}}}]}